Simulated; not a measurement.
{"formula": "K4Au2BiSb", "space_group": "Amm2", "property": "Mössbauer parameters", "of": {"nucleus": "121Sb"}, "method": {"name": "r²SCAN+rVV10", "program": "dft", "known_error": "In our tests its isomer shifts missed 16 measured ones by 0.5 mm/s on average, and its quadrupole couplings missed 83 measured ones of various elements, three of them Sb's, by 10% in the median."}, "notes": ["The parameters are for atoms at rest. Velocities are for the γ ray of 37.13 keV. The coupling is eQVzz, for the ground level's tabulated quadrupole moment Q of −543 mb (Stone, IAEA, INDC(NDS)-0833, 2021).", "The isomer shift is against InSb, from the density at the nucleus by a straight line that is fitted to the measured shifts of 16 sites. In our tests that line put InSb itself at +0.47 mm/s, and not at zero. How well it ranks similar crystals hasn't been tested.", "Spin–orbit coupling is left out, which can move the gradients at and beside Au, Bi and Sb. In our tests it moved some heavy elements' by next to nothing, and Bi's in Bi₂Se₃ by over half.", "The remaining notes are on the crystal's structure and ground state.", "With spin–orbit coupling a gap in r²SCAN+rVV10 is usually too narrow, so it needn't be nearer the real one than the gap without."], "caution": "The crystal's structure or ground state is in some doubt; see the notes after the results.", "structure": {"cell": {"a": 6.516, "b": 10.476, "c": 7.861}, "sites": [["K", "4d", 0, 0.1686, 0], ["K", "4e", 0.5, 0.1719, 0.3448], ["Au", "4c", 0.2547, 0, 0.6789], ["Bi", "2a", 0, 0, 0.4013], ["Sb", "2b", 0.5, 0, 0.9493]], "relaxed_in": "r²SCAN+rVV10", "starting_structure": "a calculated one from the Open Quantum Materials Database"}, "values": {"sites": {"Sb": {"isomer_shift_mm_per_s": 0.97, "quadrupole_coupling_mm_per_s": 6.55, "Vzz_1e21_V_per_m2": -15.0, "asymmetry": 0.14, "Vzz_axis": "along b"}}}, "ground_state": {"method": "r²SCAN+rVV10", "program": "dft", "energy_above_hull_meV_per_atom": 1, "magnetic_order": "none"}, "notes_on_the_results": {"notes": ["By Löwdin's projections, Sb's valence shell holds 1.74 s and 4.39 p electrons, of which the p orbital along the axis of Vzz holds 1.63 electrons, and the two across it 1.38 each on average. These counts move charge from anions to cations, so they compare only between sites with like neighbours, and to about 0.03 electron. In our tests such counts followed large changes of a gradient, but not always those of about 10%. In a few test crystals an s electron was worth about −19 mm/s of shift, and a p electron +1.", "The remaining notes are on the crystal's structure and ground state.", "Spin–orbit coupling narrows the gap in r²SCAN+rVV10 little, if at all. In our tests on such compounds of Pb, Bi or Po, that gap was typically 20 to 30% narrower than HSE06's, which may itself be too wide."]}, "run_times": {"this_property": ["r²SCAN+rVV10 single point with electric field gradients (8 atoms, 144 k-points): 26 s on 4 vCPUs (Intel Xeon).", "r²SCAN+rVV10 single point (8 atoms, 144 k-points): 43 s on 4 vCPUs (Intel Xeon).", "Together these used 4.6 vCPU-minutes."]}}